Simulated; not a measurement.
{"formula": "Ti3Ni12Si", "space_group": "P4/mmm", "property": "plasma frequency and Fermi velocity", "method": {"name": "r²SCAN", "program": "The DFT code and BoltzTraP2 26.3.1", "known_error": "In our tests on 28 metals, its plasma frequencies missed the measured ones by 13% in the median and were mostly too high, most of all in the magnets Fe and FeSn, at 1.7 and 2.6 times the measured."}, "notes": ["BoltzTraP2 interpolated the bands from 300 irreducible k-points. The sums over the Fermi surface are at 300 K, without spin–orbit coupling. The plasma frequency is Drude's, unscreened. All electrons are taken to have one mean free path λ, which isn't calculated. Correlations that make electrons heavier are left out."], "values": {"plasma_frequency_eV": 1.94, "rms_fermi_velocity_1e5_m_per_s": 3.84, "resistivity_times_mean_free_path_1e-16_ohm_m2": 52.2, "lowest_plasma_frequency_eV": 1.2, "highest_plasma_frequency_eV": 2.22, "resistivity_times_mean_free_path_along_best_axis_1e-16_ohm_m2": 39.0, "resistivity_times_mean_free_path_along_worst_axis_1e-16_ohm_m2": 162}, "structure": {"cell": {"a": 3.552, "c": 14.117}, "sites": [["Ti", "1a", 0, 0, 0], ["Ti", "2g", 0, 0, 0.2546], ["Ni", "1c", 0.5, 0.5, 0], ["Ni", "1d", 0.5, 0.5, 0.5], ["Ni", "2h", 0.5, 0.5, 0.2545], ["Ni", "4i", 0, 0.5, 0.127], ["Ni", "4i", 0, 0.5, 0.3813], ["Si", "1b", 0, 0, 0.5]], "relaxed_in": "r²SCAN", "starting_structure": "a calculated one from the Alexandria database"}, "ground_state": {"method": "r²SCAN", "program": "dft", "energy_above_hull_meV_per_atom": 6, "magnetic_order": "none"}, "notes_on_the_results": {"notes": ["The plasma frequency is 2.22 eV in the ab plane and 1.20 along c, with a root mean square of 1.94. On their own k-mesh, these sums have 0.11 states per eV and atom at the Fermi level.", "The resistivity times λ is 39.0 × 10⁻¹⁶ Ω m² in the ab plane and 162 along c, with a harmonic mean of 52.2."]}, "run_times": {"this_property": ["r²SCAN single point with band energies, 5 runs (16 atoms, 256 k-points): from 9 s (bands at 56 k-points) to 36 s (bands at 320 k-points) on 16 vCPUs, summing to 1.9 min.", "BoltzTraP2, band interpolation and Boltzmann transport, 3 runs (16 atoms, 12 bands): from 4 s (56 irreducible k-points) to 5 s (300 irreducible k-points) on 4 vCPUs (AMD EPYC), summing to 13 s.", "Together these used 31 vCPU-minutes."]}}